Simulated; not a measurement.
{"formula": "Ag5MnSe5", "space_group": "C2/m", "property": "Bader charges", "method": {"name": "r²SCAN, with Bader's analysis of the density", "program": "our DFT code", "known_error": "In our tests on over 100 crystals, our DFT code's and VASP's mean charges of an element differed by 0.01 e in the median, and by about 0.3 e at most, in perchlorates, where our DFT code's match a calculation with all the electrons."}, "notes": ["Sites are numbered by element in the order of the structure's list, and are given only where an element's atoms differ by 0.05 e or more.", "A Bader charge is not an oxidation state: in a salt it's usually smaller, and in an alloy it also counts how the atoms share the space.", "Our own script averages the atoms' charges, and gives any maximum of the density on a bond between two like atoms of a non-metal or metalloid to those atoms.", "Electrons between the atoms, as in an electride, count as an atom's unless the density has a maximum there.", "The remaining notes are on the crystal's structure and ground state.", "r²SCAN can give a metal moments that are too large, or that the real one lacks, and can choose the wrong order."], "values": {"mean_charges_e": {"Ag": 0.38, "Mn": 1.2, "Se": -0.62}, "charges_of_unlike_sites_e": {"Ag1": 0.34, "Ag2": 0.39, "Ag3": 0.39, "Se1": -0.67, "Se2": -0.62, "Se3": -0.59}, "mean_basin_volumes_Å3": {"Ag": 20.7, "Mn": 11.7, "Se": 24.4}}, "structure": {"cell": {"a": 12.353, "b": 5.321, "c": 7.586, "beta": 107.92}, "sites": [["Ag", "2a", 0, 0, 0], ["Ag", "4i", 0.3381, 0, 0.6803], ["Ag", "4i", 0.3476, 0, 0.1547], ["Mn", "2c", 0, 0, 0.5], ["Se", "2d", 0, 0.5, 0.5], ["Se", "4i", 0.1446, 0, 0.3248], ["Se", "4i", 0.1672, 0, 0.8321]], "relaxed_in": "r²SCAN", "starting_structure": "a calculated one from the Alexandria database"}, "ground_state": {"method": "r²SCAN", "program": "our DFT code", "energy_above_hull_meV_per_atom": 59, "magnetic_order": "antiferromagnetic"}, "run_times": {"this_property": ["Our DFT code, r²SCAN single point with Bader charges (22 atoms, 200 k-points, spin-polarised): 4.7 min on 16 vCPUs (Intel Xeon)."]}}